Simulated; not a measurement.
{"formula": "Y2O2S", "space_group": "P-3m1", "property": "doping limits", "method": {"name": "r²SCAN supercells of the charged native defects, at one k-point, corrected for their size, and set against HSE06's band edges", "program": "VASP 6.6.1, with our DFT code for the band edges and the permittivity, and pydefect 0.10.1 for the correction", "known_error": "Where two crystals' limits differed by 0.75 eV or more, the one with the lower value had reached the higher measured carrier density in 26 of 26 p-type pairs, mostly against three oxides, and 36 of 47 n-type ones, and in wide gaps the limits can be too hopeful by 0.7 eV or more."}, "notes": ["The limits are from vacancies of Y, O and S; interstitial Y, O and S; the antisites O on Y, S on Y, Y on O and Y on S. Net charges are in brackets, with any spin. With its electrons paired, each is taken at its usual charges, or, if it has none, at growing charges of both signs, up to one that is too great for it, and beyond 4 only as far as its ions' full charges lead. Unpaired electrons are tried where one of those states has a level for them. A listed state needn't be the defect's stable one anywhere in the gap, and at a high charge may include carriers that the host traps beside it. The supercell has 60 atoms, and its images lie 10.1 Å apart. There, at one mean-value k-point, away from Γ, VASP relaxed 87 defect structures with PBEsol, and then, with r²SCAN, each defect's best at each charge that it held. A relaxation stops, often at its first step in the second functional, once it is predicted to gain under 4 meV more in the first or 8 meV in the second, and that gain is counted. One that runs out of steps may have up to 50 meV left. The size correction (after Kumagai and Oba) uses a static permittivity of 13.1 to 13.6 by axis.", "A limit is the Fermi level at which the first of these native defects costs nothing, and says nothing of whether a dopant dissolves or is shallow.", "The remaining notes are on the crystal's structure and ground state.", "The gap in r²SCAN is typically 20 to 30% too narrow, by our tests."], "caution": "Some of these results are doubtful; see the notes after them.", "structure": {"cell": {"a": 3.792, "c": 6.6}, "sites": [["Y", "2d", "1/3", "2/3", 0.2831], ["O", "2d", "1/3", "2/3", 0.6292], ["S", "1a", 0, 0, 0]], "relaxed_in": "r²SCAN", "starting_structure": "a calculated one from the Materials Project"}, "values": {"host_band_gap_eV": 4.14, "p_type_limit_above_valence_band_eV": 0.25, "n_type_limit_below_conduction_band_eV": -0.67, "growth_for_these_limits": "the best for each doping", "are_only_lower_bounds": true}, "ground_state": {"method": "r²SCAN", "program": "our DFT code", "energy_above_hull_meV_per_atom": 0, "magnetic_order": "none"}, "notes_on_the_results": {"notes": ["Aligned by the mean electrostatic potential, HSE06's valence-band top lies 0.45 eV below r²SCAN's, and its conduction-band bottom 0.27 eV above r²SCAN's, whose gap is 3.42 eV with the supercell's settings. The chemical potentials are bounded by the crystal's competing phases, calculated in our DFT code with r²SCAN at 0 K, and by O₂ at 1000 K and 1 bar, with free energies from CODATA and the NIST-JANAF tables. Any lower form of its own formula is ignored.", "p-type limit: 0.25 eV, counted from the valence-band top into the gap. With the Fermi level there, the O vacancy (2+) costs nothing. This is in the growth that favours p-type doping most, with chemical potentials, counted from the elements at 0 K, of −6.54 eV for Y, −2.25 eV for O and 0.00 eV for S, in equilibrium with elemental S and solid Y₂O₂(SO₄) (structure by analogy). The limit depends on how stable solid Y₂O₂(SO₄) really is, for which only a predicted structure was used.", "In that growth, with the Fermi level at the valence-band top, the formation energies, in the order in which the donors would pin it, are −0.49 eV for the O vacancy (2+), −0.02 eV for the S vacancy (2+), 4.22 eV for Y on S (5+), 5.01 eV for Y on O (5+), 3.43 eV for interstitial Y (3+), 1.54 eV for the O vacancy (+, spin 1/2), 6.35 eV for Y on S (4+, spin 1/2), 6.87 eV for Y on O (4+, spin 1/2), 2.06 eV for the S vacancy (+, spin 1/2), 2.46 eV for S on Y (+), 8.31 eV for Y on S (3+, spin 1), 5.86 eV for interstitial Y (2+, spin 1/2), 9.53 eV for Y on O (3+), 10.80 eV for Y on S (2+, spin 3/2), 11.75 eV for Y on O (2+, spin 1/2), 8.30 eV for O on Y (+), 13.80 eV for Y on S (+, spin 1) and 14.29 eV for Y on O (+, spin 1). Around the O vacancy (2+), its 4 nearest Y (at first 2.27 Å away) move about 0.25 Å outwards.", "n-type limit: −0.67 eV, counted from the conduction-band bottom into the gap, and so inside the band. Only with the Fermi level there would interstitial O (2−) cost nothing. This is in the growth that favours n-type doping most, with chemical potentials, counted from the elements at 0 K, of 0.00 eV for Y, −6.51 eV for O and −4.55 eV for S, in equilibrium with elemental Y and solid Y₆S₅ from Alexandria. The limit depends on how stable solid Y₆S₅ really is, for which only a predicted structure was used.", "In that growth, with the Fermi level at the conduction-band bottom, the formation energies, in the order in which the acceptors would pin it, are 1.35 eV for interstitial O (2−), 2.75 eV for the Y vacancy (3−), 5.70 eV for O on Y (5−), 6.00 eV for Y on O (4−, spin 3/2), 6.54 eV for Y on S (4−, spin 1/2), 8.23 eV for S on Y (5−), 5.73 eV for Y on O (3−, spin 1), 7.76 eV for O on Y (4−, spin 1/2), 8.24 eV for S on Y (4−, spin 1/2), 6.29 eV for Y on S (3−, spin 1), 4.68 eV for interstitial S (2−), 5.68 eV for Y on O (2−, spin 1/2), 8.87 eV for S on Y (3−), 6.02 eV for Y on S (2−, spin 3/2), 6.34 eV for the Y vacancy (2−, spin 1/2), 9.77 eV for O on Y (3−), 4.54 eV for interstitial O (−, spin 1/2), 10.87 eV for S on Y (2−, spin 1/2), 11.75 eV for O on Y (2−, spin 1/2), 5.89 eV for Y on O (−), 5.92 eV for Y on S (−, spin 1), 7.01 eV for interstitial S (−, spin 1/2), 11.94 eV for S on Y (−) and 14.93 eV for O on Y (−). Where a defect costs more at a greater charge, by these energies it never takes that charge with the Fermi level in the gap. Interstitial O (2−) has 6 Y at 2.45 Å and 6 O at 2.54 Å.", "HSE06 often falls short in a gap this wide. DD-RSH-CAM, a hybrid whose exact exchange follows the crystal's screening in r²SCAN, puts the band edges 4.9 eV apart, by our DFT code and without spin–orbit coupling. In oxides that is often 0.5 eV or more too wide. With its edges in place of HSE06's, the same defects would give a p-type limit of 0.63 eV and an n-type limit of −0.32 eV. In our tests on four oxides and nitrides, published n-type limits lay within about 0.2 eV of DD-RSH-CAM's, and three p-type ones between the two hybrids'.", "O on Y (3+), O on Y (2+), S on Y (3+) and S on Y (2+) are left out, since each doesn't hold that charge here, and takes electrons from the valence band or from distant atoms. The S vacancy (2−) and the S vacancy (−) are left out, since each doesn't hold that charge here, and gives electrons to the conduction band or to distant atoms. Whether a defect holds a charge was tested only in PBEsol or r²SCAN, so a state that is left out might be held with the Fermi level between r²SCAN's band edge and HSE06's. Both limits lie beyond r²SCAN's own band edges, so such a state could pin the Fermi level sooner. A hole or an electron in a wide orbital that is made of a band's own states is taken to move with that band's edge from r²SCAN to HSE06. The formation energies above include that change, which is 0.89 eV for O on Y (+) and 0.45 eV for the Y vacancy (2−, spin 1/2).", "A separate study of the O vacancy found a state at a charge of −1 that isn't counted here. In the same growth it would put the n-type limit at 0.03 eV, so the one that is given may be too hopeful."]}, "run_times": {"this_property": ["Our DFT code, r²SCAN single point (5 atoms, 144 k-points): 5 s on 4 vCPUs (Intel Xeon).", "Our DFT code, HSE06 single point with band energies (5 atoms, 75 k-points, bands at 3 k-points): 10 s on 16 vCPUs (AMD EPYC).", "Our DFT code, r²SCAN single point with band energies (5 atoms, 288 k-points, bands at 4 k-points): 6 s on 4 vCPUs (AMD EPYC).", "Our DFT code, r²SCAN DFPT Γ-point phonons, permittivity and Born charges with their ground state (5 atoms, 144 k-points, further k-points of its own for the field's response): 19 s on 4 vCPUs (AMD EPYC).", "pydefect, finite-size charge corrections, 139 runs: 2 to 4 s each on 4 vCPUs, summing to 5.3 min.", "Our DFT code, r²SCAN DFPT permittivity and Born charges with their ground state (5 atoms, 144 k-points, further k-points of its own for the field's response): 10 s on 4 vCPUs (AMD EPYC).", "Our DFT code, RPA@r²SCAN dielectric matrix at one q-point with its ground state (5 atoms, 9 k-points, 738 empty bands, 150 eV screening cutoff): 6 s on 4 vCPUs (AMD EPYC).", "Our DFT code, DD-RSH-CAM single point (5 atoms, 75 k-points): 9 s on 16 vCPUs (AMD EPYC).", "Our DFT code, DD-RSH-CAM's screened stand-in single point with band energies (5 atoms, 75 k-points, bands at 3 k-points): 13 s on 16 vCPUs (AMD EPYC).", "Its runs, timed or not, include those on the perfect crystal, and any on an element, but not those behind its hull of competing phases."]}}